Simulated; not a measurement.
{"material": "amorphous Al₄₅Sr₃₃Hf₂₂ oxide", "nominal_atomic_percent": {"Al": 18.4, "Hf": 9.0, "O": 59.1, "Sr": 13.5}, "how_its_cells_were_made": "The learned potential PET-MAD-S 1.6 cooled 6 melts of about 98 atoms (starting temperature 3800 to 4400 K) at 84 to 97 K/ps, with its pressure corrected to DFT's, to 45% of their starting temperature, and then to 300 K in a few ps. VASP, in r²SCAN+rVV10 without spin, then relaxed each glass's atoms and volume at 0 K. Springs kept the hot anions from pairing. So fast a quench leaves more disorder than a real glass has, and the composition may really crystallise or unmix.", "cell": "Number 2 of 6. One cell's values scatter about the glass's.", "atoms_in_the_cell": {"Al": 18, "Hf": 9, "O": 59, "Sr": 14}, "structure": {"method": "A learned potential's quench, last relaxed in r²SCAN+rVV10 by our DFT code.", "cubic_cell_side_angstrom": 11.309, "positions_angstrom": {"Al": [[7.05, 0.59, 4.81], [1.84, 2.17, 4.9], [6.96, 7.52, 9.04], [10.5, 10.47, 8.55], [10.96, 3.61, 9.13], [8.42, 2.89, 10.71], [9.89, 7.9, 9.6], [5.71, 3.53, 5.64], [3.3, 6.09, 1.24], [8.73, 5.26, 1.6], [0.24, 6.46, 0.72], [1.5, 11.26, 6.34], [7.94, 8.28, 0.42], [3.8, 8.39, 3.45], [3.44, 2.95, 1.86], [8.6, 6.13, 4.51], [1.09, 0.77, 9.16], [2.14, 8.27, 5.84]], "Hf": [[7.2, 9.37, 3.48], [2.27, 4.1, 10.12], [10.22, 0.29, 3.94], [8.05, 4.99, 7.86], [4.01, 1.83, 7.9], [3.65, 0.9, 11.03], [10.75, 8.39, 3.48], [1.61, 9.7, 1.46], [4.44, 8.55, 10.76]], "O": [[2.28, 9.78, 6.69], [0.7, 0.71, 4.86], [2.79, 2.37, 3.41], [4.67, 6.74, 0.39], [7.62, 3.53, 9.29], [9.87, 3.88, 7.8], [5.58, 0.74, 7.87], [5.19, 4.95, 4.77], [10.47, 5.26, 1.39], [2.3, 2.84, 0.52], [3.52, 5.32, 9.41], [3.17, 6.93, 2.75], [11.19, 10.34, 2.47], [8.73, 1.03, 5.11], [11.26, 11.09, 10.04], [8.18, 9.37, 1.74], [4.4, 3.47, 6.87], [1.8, 5.58, 0.44], [9.36, 9.75, 4.27], [6.64, 10.28, 5.35], [1.09, 2.52, 9.13], [6.9, 0.11, 3.11], [8.15, 4.95, 3.26], [6.33, 5.95, 8.58], [8.64, 6.85, 8.95], [2.87, 9.79, 2.93], [5.94, 1.96, 4.8], [9.82, 1.49, 2.47], [4.03, 4.58, 1.88], [2.52, 8.57, 0.07], [1.13, 3.7, 5.18], [0.85, 8.6, 4.72], [7.9, 1.29, 11.16], [10.7, 8.74, 8.27], [4.66, 1.78, 1.35], [4.79, 10.59, 10.93], [7.92, 6.7, 1.08], [2.74, 1.26, 6.22], [0.73, 4.99, 9.17], [7.57, 7.54, 4.26], [7.9, 3.98, 0.7], [2.13, 0.14, 0.69], [5.41, 8.76, 2.87], [2.81, 0.46, 9.12], [4.09, 8.2, 8.91], [0.44, 7.87, 1.8], [0.34, 0.23, 7.6], [3.79, 8.12, 5.18], [10.17, 3.0, 10.57], [6.55, 8.3, 10.6], [9.02, 9.06, 10.57], [8.91, 10.94, 8.11], [1.96, 6.73, 6.64], [10.25, 6.62, 4.15], [4.02, 2.65, 9.79], [6.75, 8.81, 7.94], [11.09, 7.17, 10.55], [7.17, 3.81, 6.56], [8.76, 6.05, 6.26]], "Sr": [[4.4, 0.34, 3.29], [0.04, 3.04, 1.45], [9.65, 11.09, 0.57], [5.67, 4.62, 10.5], [8.6, 8.83, 6.55], [7.33, 2.28, 2.28], [4.81, 9.75, 7.0], [8.42, 1.84, 7.4], [2.89, 5.13, 4.36], [11.23, 5.39, 6.32], [5.96, 6.18, 2.79], [1.71, 7.39, 9.09], [4.36, 6.03, 7.24], [7.0, 10.79, 9.63]]}}, "density": {"method": "The volume that VASP's r²SCAN+rVV10 gave after the learned potential's quench.", "known_error": "It was 4% from the measured density (root mean square) in 45 oxide glasses and dense films.", "g_per_cm3": 4.89}, "thermal_conductivity": {"method": "Calculated by the harmonic theory of Allen and Feldman, in r²SCAN+rVV10 without spin, by our plane-wave PAW DFT code. That relaxed the cell's atoms again at its volume, to 0.003 eV/Å, and found its force constants by perturbation theory, at 500 eV and Γ. They were interpolated to 4×4×4 wavevectors, with the long-ranged forces of the Born charges. A mode's diffusivity sums its couplings to the others by the heat flux, and we gave that sum's delta function a Gaussian's standard deviation of 1.1 meV, which is four spacings of the lower half of the modes. The modes have Bose–Einstein statistics, and the structure is frozen at every temperature. Anharmonicity, the long free paths of sound waves, any electrons' heat and a film's interfaces are left out.", "known_error": "It usually reads low, and it failed its check on films. For about 55 bulk oxide glasses at room temperature, it gave a median 0.8 of the measured value, and 0.65 to 1.1 for eight in ten. About a quarter of those were measured as diffusivities, which we multiplied by our own heat capacities. For 19 oxide and nitride films the median was 0.8 too, but that range was 0.5 to 1.6, and it predicted the changes between one laboratory's films no better than assuming none. In–Zn and In–Ga–Zn oxides read 0.45 to 0.75, and no oxide of Hf or Zr could be checked. Other temperatures are nearly unchecked, and the cold values can be much lower still, as Si₃N₄'s was at 100 K.", "at_300_k_w_per_m_k": 0.673, "along_x_y_and_z_at_300_k_w_per_m_k": [0.654, 0.718, 0.647], "by_temperature_w_per_m_k": {"100 K": 0.37, "150 K": 0.489, "200 K": 0.572, "250 K": 0.63, "300 K": 0.673, "400 K": 0.728, "500 K": 0.76, "600 K": 0.779}}, "dielectric_response": {"method": "Perturbation theory in r²SCAN+rVV10 by our DFT code, on a shifted 2×2×2 mesh, with the ions' part from the harmonic modes at Γ. One soft mode can dominate that part in a cell.", "known_error": "These weren't themselves checked against measurements. In 356 oxide cells both constants were a median 2% above those of a method in VASP, whose static constant erred by about 25% against measured oxides. That one was 1.6 to 1.8 times too high for five of nine films with much La or Zr, and only 0.4 to 0.6 of the four highest measured constants, those of Nb₂O₅, SrTa₂O₆, LaLuO₃ and a bismuth borate.", "electronic_dielectric_constant": 3.08, "static_dielectric_constant": 10.7, "mean_born_charges_e": {"Al": 2.58, "Hf": 4.25, "O": -2.02, "Sr": 2.46}}, "run_times": ["r²SCAN+rVV10 relaxation, perturbation theory with a field and Allen–Feldman sums in our DFT code (100 atoms): 635 s on 16 vCPUs (AMD EPYC)."]}